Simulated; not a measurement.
{"formula": "La2Cu4GaAl", "space_group": "P-3m1", "property": "orbital make-up of the electronic states", "method": {"name": "r²SCAN, with Löwdin's projections of the states", "program": "our DFT code", "known_error": "In our tests on 61 crystals, our DFT code and VASP agreed within 0.05 eV on a centre and 1 point on a share nine times in ten, but another choice of orbitals often changes a share by 10 to 60% of itself, and typically moves a centre by 0.1 eV, or by 0.3 for an early metal's d and 0.7 for a metal's p."}, "notes": ["Our DFT code projects the states on free atoms' orbitals, made orthogonal by Löwdin's method, and our own script averages over energy, so counts and shares are approximate.", "A shell's centre is the mean energy of the middle 80% of its filled states, over all its element's atoms, and its marks are the means around their 10% and 90% points. Its count includes its share of the bonds, so a formally empty shell has one too.", "Energies are from the Fermi level, and states are counted down to −12 eV, or −17 for La 5d, Ga 4s, Ga 4p and Al 3p. A shell may have gaps between its marks, so its centre is a mean and needn't be a level. Weight in a distant band can pull a mark far out, and the centre too.", "Densities of states are of both spins, and are converged to about 5%, except beside narrow peaks and in dips. Those at the Fermi level are averaged over about 0.1 eV, so beside a steep edge they take in its tail.", "The rest of the states lies in shells that aren't named, such as most elements' outer s, or in no orbital, as between the atoms. Most metals' empty p shells aren't projected on, so their neighbours' counts and shares take in part of that weight.", "The d shell of La is wide enough to take in part of the neighbours' states, so its weight in the filled states and at the Fermi level can be too high.", "The f shell of La is empty in the free atom, so its count is mixed in from other states, and its weight in the filled states and at the Fermi level depends much on the projection."], "structure": {"cell": {"a": 4.241, "c": 10.108}, "sites": [["La", "2d", "1/3", "2/3", 0.2495], ["Cu", "2d", "1/3", "2/3", 0.5444], ["Cu", "2d", "1/3", "2/3", 0.9541], ["Ga", "1a", 0, 0, 0], ["Al", "1b", 0, 0, 0.5]], "relaxed_in": "r²SCAN", "starting_structure": "a calculated one from the Open Quantum Materials Database"}, "values": {"filled_shells": {"La 5d": {"electrons_per_atom": 2.2, "centre_eV": -2.05, "lower_mark_eV": -5.7, "upper_mark_eV": -0.2}, "La 4f": {"electrons_per_atom": 0.2, "centre_eV": -1.83, "lower_mark_eV": -4.4, "upper_mark_eV": -0.2}, "Cu 3d": {"electrons_per_atom": 9.7, "centre_eV": -3.42, "lower_mark_eV": -4.3, "upper_mark_eV": -2.6}, "Ga 4s": {"electrons_per_atom": 1.3, "centre_eV": -6.91, "lower_mark_eV": -8.5, "upper_mark_eV": -2.3}, "Ga 4p": {"electrons_per_atom": 2.7, "centre_eV": -2.58, "lower_mark_eV": -5.3, "upper_mark_eV": -0.4}, "Al 3p": {"electrons_per_atom": 2.7, "centre_eV": -2.52, "lower_mark_eV": -5.4, "upper_mark_eV": -0.4}}, "states_at_the_fermi_level_per_eV_per_atom": 0.69, "mean_states_per_eV_per_atom_in_ranges_from_the_fermi_level": {"−1.5 to 0 eV": 0.53, "−0.3 to 0 eV": 0.61, "0 to 0.3 eV": 0.94, "0 to 1.5 eV": 0.64}, "shares_at_the_fermi_level_percent": {"La 5d": 50, "Ga 4p": 12, "Al 3p": 12, "Cu 3d": 9, "La 4f": 4, "the rest": 13}, "states_at_the_fermi_level_per_eV_per_atom_of_its_element": {"La 5d": 1.38, "La 4f": 0.1, "Cu 3d": 0.13, "Ga 4s": 0.025, "Ga 4p": 0.67, "Al 3p": 0.66}}, "ground_state": {"method": "r²SCAN", "program": "our DFT code", "energy_above_hull_meV_per_atom": 38, "magnetic_order": "none"}, "notes_on_the_results": {"notes": ["Within 1.5 eV of the Fermi level the density of states, per eV and atom and averaged over about 0.1 eV, is highest (1.06) at +1.15 eV. It stays above half of that from +0.88 to +1.38 eV. Within 1.5 eV of the Fermi level it is lowest (0.26) at +0.60 eV."]}, "run_times": {"this_property": ["Our DFT code, r²SCAN single point with density of states (8 atoms, 400 k-points, 2,268-point k-mesh for the density of states): 18 s on 16 vCPUs (AMD EPYC)."]}}